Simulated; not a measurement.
{"material": "amorphous Si₆₀Mg₄₀ oxynitride with 46% N", "nominal_atomic_percent": {"Mg": 17.39, "N": 26.01, "O": 30.53, "Si": 26.08}, "how_its_cells_were_made": "The learned potential PET-MAD-S 1.6 cooled 6 melts of about 100 atoms (starting temperature 3700 to 3900 K) at 82 to 86 K/ps, with its pressure corrected to DFT's, to 45% of their starting temperature, and then to 300 K in a few ps. VASP, in r²SCAN+rVV10 without spin, then relaxed each glass's atoms and volume at 0 K. Springs kept the hot anions from pairing. So fast a quench leaves more disorder than a real glass has, and the composition may really crystallise or unmix.", "cells": 6, "density": {"method": "The volume that VASP's r²SCAN+rVV10 gave after the learned potential's quench.", "known_error": "It was 4% from the measured density (root mean square) in 45 oxide glasses and dense films.", "g_per_cm3": 2.89}, "thermal_conductivity": {"method": "Calculated by the harmonic theory of Allen and Feldman, in r²SCAN+rVV10 without spin, by our plane-wave PAW DFT code. That relaxed each cell's atoms again at its volume, to 0.003 eV/Å, and found its force constants by perturbation theory, at 500 eV and Γ. They were interpolated to 4×4×4 wavevectors, with the long-ranged forces of the Born charges. A mode's diffusivity sums its couplings to the others by the heat flux, and we gave that sum's delta function a Gaussian's standard deviation of 1.5 to 1.6 meV, which is four spacings of the lower half of the modes. The modes have Bose–Einstein statistics, and the structure is frozen at every temperature. Anharmonicity, the long free paths of sound waves, any electrons' heat and a film's interfaces are left out.", "known_error": "It usually reads low, and it failed its check on films. For about 55 bulk oxide glasses at room temperature, it gave a median 0.8 of the measured value, and 0.65 to 1.1 for eight in ten. About a quarter of those were measured as diffusivities, which we multiplied by our own heat capacities. For 19 oxide and nitride films the median was 0.8 too, but that range was 0.5 to 1.6, and it predicted the changes between one laboratory's films no better than assuming none. In–Zn and In–Ga–Zn oxides read 0.45 to 0.75, and no oxide of Hf or Zr could be checked. Other temperatures are nearly unchecked, and the cold values can be much lower still, as Si₃N₄'s was at 100 K.", "numerical_tests": "In tests on three to fourteen oxide cells each, other k-points, a higher cutoff or HSE06 moved the value at 300 K by under 2%. Twice the atoms moved Al₂O₃'s by 2%, and SiO₂'s by −1 ± 8%. VASP's force constants, with our own sum, agreed within 3% in two cells.", "cautions": ["Some of these results are doubtful; see the notes after them."], "at_300_k_w_per_m_k": 1.18, "its_standard_error_over_the_cells": 0.02, "by_cell_at_300_k_w_per_m_k": {"1": 1.21, "2": 1.21, "3": 1.2, "4": 1.19, "5": 1.12, "6": 1.13}, "thermal_diffusivity_at_300_k_mm2_per_s": 0.527, "by_temperature_w_per_m_k": {"100 K": 0.496, "150 K": 0.756, "200 K": 0.943, "250 K": 1.08, "300 K": 1.18, "400 K": 1.31, "500 K": 1.39, "600 K": 1.44}, "notes_on_the_results": {"cautions": ["In cells 1, 4 and 5, halving or doubling the Gaussian changes the value at 100 K by 10 to 11%."]}}, "minimum_thermal_conductivity": {"method": "Cahill and Pohl's formula, for comparison, with the speeds of sound from Voigt's averages of VASP's r²SCAN+rVV10 elastic constants. For those a learned potential proposed how the ions follow a strain.", "known_error": "For about 75 oxides and nitrides, the value at 300 K was a median 1.0 times the measured one, and 0.7 to 1.6 for eight in ten. Such cells' Young's moduli average about a fifth under the measured ones, so the speeds are probably a tenth low.", "longitudinal_and_transverse_speeds_km_per_s": [8.02, 4.5], "at_300_k_w_per_m_k": 1.4, "at_high_temperature_w_per_m_k": 1.9}, "thermodynamics": {"method": "Our harmonic sums over the same r²SCAN+rVV10 modes of our DFT code, at constant volume.", "known_error": "They weren't checked against measurements. They leave out anharmonicity, expansion, the glass transition and the configurational entropy.", "heat_capacity_j_per_g_k": {"100 K": 0.232, "150 K": 0.403, "200 K": 0.551, "250 K": 0.672, "300 K": 0.771, "400 K": 0.914, "500 K": 1.01, "600 K": 1.07}, "vibrational_entropy_at_300_k_j_per_k_and_mole_of_atoms": 13.1, "zero_point_energy_mev_per_atom": 96.8}, "vibrations": {"method": "Our sums over the same harmonic r²SCAN+rVV10 modes and Allen–Feldman diffusivities of our DFT code, with the cells pooled. A participation ratio is 1 where all atoms share a mode's energy equally.", "known_error": "They weren't checked against measurements. In four cells of various glasses, VASP's wavenumbers agreed within about 5 cm⁻¹ (root mean square). So small a cell describes the lowest band poorly, and overstates a localised mode's participation ratio.", "columns": ["per cent of the modes", "their mean diffusivity in mm²/s", "per cent of the conductivity at 300 K", "their mean participation ratio at Γ", "per cent of the infrared intensity at Γ, by the Born charges of every cell"], "by_wavenumber_per_cm": {"0 to 100": [2.3, 1.415, 9.8, 0.32, 0.3], "100 to 200": [11.2, 0.739, 24.1, 0.4, 2.2], "200 to 300": [14.5, 0.614, 24.1, 0.44, 3.6], "300 to 400": [14.2, 0.533, 18.4, 0.47, 5.3], "400 to 500": [12.6, 0.424, 11.3, 0.47, 9.6], "500 to 600": [10.1, 0.316, 5.7, 0.4, 8.7], "600 to 700": [7.0, 0.215, 2.2, 0.28, 7.0], "700 to 800": [6.1, 0.176, 1.2, 0.21, 10.5], "800 to 900": [7.1, 0.199, 1.2, 0.2, 19.5], "900 to 1000": [7.0, 0.223, 1.1, 0.19, 18.0], "1000 to 1100": [5.2, 0.243, 0.7, 0.14, 10.1], "1100 to 1200": [2.4, 0.174, 0.2, 0.07, 4.1], "1200 to 1300": [0.3, 0.056, 0.0, 0.02, 1.1]}}, "dielectric_response": {"method": "Perturbation theory in r²SCAN+rVV10 by our DFT code, on a shifted 2×2×2 mesh, with the ions' part from the harmonic modes at Γ. One soft mode can dominate that part in a cell, so these are medians over every cell.", "known_error": "These weren't themselves checked against measurements. In 356 oxide cells both constants were a median 2% above those of a method in VASP, whose static constant erred by about 25% against measured oxides. That one was 1.6 to 1.8 times too high for five of nine films with much La or Zr, and only 0.4 to 0.6 of the four highest measured constants, those of Nb₂O₅, SrTa₂O₆, LaLuO₃ and a bismuth borate.", "electronic_dielectric_constant": 3.22, "static_dielectric_constant": 8.48, "mean_born_charges_e": {"Mg": 2.06, "N": -2.22, "O": -1.9, "Si": 3.07}}, "run_times": ["r²SCAN+rVV10 relaxation, perturbation theory with a field and Allen–Feldman sums in our DFT code, 6 runs (99 to 101 atoms): 384 to 454 s each on 16 vCPUs (AMD EPYC)."]}